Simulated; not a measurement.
{"material": "amorphous SiO₂/largely crystalline HfO₂ with an oxide layer of 50% In and 50% Th", "family": "dipole layers between amorphous silica and largely crystalline hafnia", "design": {"dopant": "Th", "codopant": "In", "share": 50}, "added_cations_1e14_per_cm2": {"In": 3.63, "Th": 3.63}, "method": "Learned potentials made this structure. NEP89 quenched the two films, and PET-MAD relaxed them, and then, with every mass set to 25 u, melted the middle of the stack at 5000 K, held it at 3200 K for 4.5 ps, cooled it to 1400 K in 9 ps and then to 100 K, and relaxed it. r²SCAN at 500 eV (PAW, Γ point, dipole correction) then relaxed it for up to 12 steps, towards 0.12 eV/Å. Atoms tagged 0 stayed where the potentials put them, and those tagged 2 moved as one body. The undoped stacks' and crystalline oxides' values were calculated beforehand in the DFT code, with the same PAW files. A threshold shift is the vacuum step of a blank, which is the same stack with a layer of HfO₂, less this stack's.", "check_against_measurements": "This method missed its check: for six elements, differences between mean shifts were 0.32 V off, where 0.25 was allowed and predicting no change gives 0.44. That supports a large change's direction, and not its size. The other quantities are unchecked. No measured shift was compared for In. No measured shift was compared for Th.", "limits": "There is no silicon channel, gate metal or fixed charge, and the layer was put at the interface by hand. The potentials have no explicit long-range electrostatics. PET-MAD's energies favour large dipoles more than r²SCAN's do, so it probably exaggerates differences between layers. The slab's free faces can set its gap. The melt's height is fixed by an assumed volume for each oxide, which the added thickness mostly repeats.", "note": "This is one small glass. Its step scatters from glass to glass by 0.6 to 1.2 V, depending on the layer, so only the mean of many is a prediction. A state's shares are as the DFT code divides it among the atoms, and another division would give other shares.", "zero_of_the_shifts": "The blank only adds HfO₂ to HfO₂, which should shift nothing, yet its vacuum step lies 0.26 ± 0.05 V from that of the stack with no layer, for an unknown cause. So the zero of these shifts is unsure by about that much, and those from the blank were mostly more negative than the measured ones. This layer's mean shift is negative from the blank and positive from the stack with no layer, so the calculation doesn't show which way it moves a threshold.", "threshold_shift_of_all_cells_V": {"mean": -0.2, "standard_error": 0.065, "cells": 126, "mean_from_the_stack_with_no_layer": 0.063}, "r2SCAN": {"vacuum_step_hafnia_less_silica_eV": -0.724, "slab_gap_eV": 3.051, "highest_filled_state_shares": {"O": 0.94, "Si": 0.0, "Hf": 0.05, "In": 0.0, "Th": 0.0}, "lowest_empty_state_shares": {"O": 0.54, "Si": 0.04, "Hf": 0.01, "In": 0.38, "Th": 0.03}, "threshold_shift_V": -0.024, "largest_force_left_eV_per_angstrom": 0.079, "dopants": {"In": {"effective_coordination_number": 4.39, "oxygen_bond_angstrom": 2.099, "share_of_its_oxygens_on_Si": 0.59, "share_of_its_oxygens_on_Hf": 0.35}, "Th": {"effective_coordination_number": 5.78, "oxygen_bond_angstrom": 2.344, "share_of_its_oxygens_on_Si": 0.43, "share_of_its_oxygens_on_Hf": 0.57}}, "Si_O_Si_bridges": 39, "oxygens_on_one_Si": 18, "O_O_bonds": 0}, "structure_from_the_learned_potentials": {"cell_angstrom": [10.5, 10.5, 29.0], "elements": "O Si Si O Si Si O O O O O O O O Si Si O Si O O Si O Si O O O O O O O O O Si Si Si Si O Si O O O O O O O O O Si Si Si O O Si O Si Si Si O O Si O Si O O O O O O O O Si O O O O Hf O Hf Hf O O Hf O O Hf O O O O O O O O O Hf O O O O Hf Hf O Hf Hf Hf O O Hf O Hf O O Hf Hf Hf O Hf O Hf Hf O Hf O O O O O O O O O O O O Hf O O Hf O O Hf Hf O O O In Th Th O O O O O In O O O O O In Th O Th In O O", "tags": "0011110101001001111010101000011110000011100111111000010001011110000010012121122121112112222211121212122112222122222112121111111221211112222112121111111111111111111111", "positions_angstrom": [[3.792, 8.636, 7.612], [7.759, 6.128, 5.879], [9.735, 1.151, 9.39], [6.624, 7.191, 11.977], [10.435, 8.783, 8.853], [1.603, 10.241, 10.749], [2.529, 9.743, 5.682], [3.932, 5.397, 9.814], [0.84, 8.974, 7.486], [9.667, 7.363, 8.949], [9.82, 1.981, 8.014], [0.315, 0.647, 5.994], [0.968, 8.902, 10.111], [5.934, 2.507, 5.588], [5.158, 8.145, 8.353], [6.203, 0.449, 11.97], [7.808, 3.793, 12.042], [3.163, 1.298, 8.982], [4.57, 2.944, 16.027], [5.305, 6.587, 7.97], [1.474, 0.884, 13.392], [7.894, 6.068, 7.49], [3.335, 5.86, 11.281], [7.062, 10.428, 5.542], [9.412, 10.08, 9.048], [6.581, 5.103, 5.43], [7.075, 1.338, 7.74], [5.059, 8.904, 5.305], [7.426, 7.683, 5.47], [5.265, 8.344, 9.922], [1.682, 6.0, 11.216], [5.404, 9.535, 12.202], [7.966, 3.552, 10.464], [0.003, 4.905, 6.017], [1.467, 10.311, 6.767], [2.9, 5.617, 5.812], [6.392, 8.9, 7.61], [5.436, 4.038, 5.896], [3.419, 4.494, 12.17], [3.992, 7.211, 11.857], [8.957, 2.207, 10.345], [0.161, 3.307, 5.864], [8.515, 2.015, 5.691], [6.616, 3.123, 9.618], [1.574, 10.091, 12.351], [2.763, 2.733, 9.559], [6.254, 0.693, 10.33], [9.266, 10.49, 16.489], [6.112, 1.655, 9.024], [7.073, 1.446, 6.122], [10.377, 5.223, 7.616], [4.625, 1.343, 8.32], [3.629, 8.592, 5.976], [8.77, 4.834, 9.699], [6.535, 8.962, 5.971], [9.963, 1.967, 6.394], [4.356, 5.309, 8.235], [9.643, 7.184, 16.687], [9.2, 5.596, 5.296], [2.548, 6.642, 15.774], [3.049, 0.148, 10.16], [5.366, 8.062, 11.524], [0.622, 1.036, 10.308], [1.372, 5.433, 5.344], [4.016, 4.548, 5.224], [2.956, 5.472, 7.437], [5.168, 4.098, 7.511], [2.117, 0.875, 7.841], [8.465, 1.417, 16.413], [3.246, 7.139, 5.404], [9.157, 5.873, 8.469], [7.711, 0.398, 12.58], [4.183, 7.427, 23.776], [9.756, 4.423, 17.81], [0.686, 10.241, 23.731], [5.828, 10.152, 19.51], [4.184, 9.067, 20.132], [0.685, 3.621, 22.241], [4.186, 8.873, 22.254], [2.764, 1.043, 17.607], [5.938, 5.036, 21.759], [2.462, 5.073, 19.626], [1.95, 9.006, 18.04], [6.203, 1.409, 18.343], [4.185, 3.62, 22.243], [9.245, 9.546, 17.899], [0.333, 0.422, 16.448], [5.937, 10.286, 21.769], [0.684, 4.986, 23.716], [7.683, 10.24, 23.73], [7.687, 4.988, 23.716], [2.436, 5.035, 21.76], [5.735, 3.909, 18.027], [10.343, 0.974, 13.63], [2.529, 10.268, 19.563], [7.683, 2.183, 23.772], [6.49, 6.201, 18.023], [7.683, 7.427, 23.774], [7.703, 9.6, 20.183], [5.934, 6.283, 23.346], [7.64, 7.7, 17.378], [4.183, 2.181, 23.774], [0.685, 8.874, 22.256], [10.363, 5.41, 16.049], [7.603, 2.735, 17.853], [2.436, 2.506, 21.958], [9.435, 7.76, 21.964], [7.685, 8.874, 22.254], [9.434, 10.286, 21.774], [5.705, 5.203, 19.618], [5.934, 7.76, 21.963], [2.434, 10.287, 21.771], [9.434, 6.281, 23.346], [9.433, 1.039, 23.355], [2.435, 6.282, 23.346], [0.486, 9.032, 20.096], [9.514, 5.186, 19.675], [0.685, 2.183, 23.77], [9.504, 0.008, 19.75], [5.934, 1.035, 23.352], [1.558, 6.345, 17.103], [0.344, 7.778, 18.336], [0.843, 6.336, 19.613], [4.225, 3.731, 20.09], [0.64, 3.843, 20.095], [9.066, 1.802, 18.928], [0.032, 3.399, 15.535], [9.434, 2.508, 21.96], [4.189, 10.239, 23.728], [5.407, 1.629, 12.751], [4.186, 4.986, 23.716], [4.036, 6.233, 19.475], [6.896, 6.815, 15.636], [3.905, 5.775, 15.878], [5.823, 5.072, 16.204], [9.436, 5.035, 21.758], [5.933, 2.507, 21.959], [7.684, 3.622, 22.241], [2.436, 7.761, 21.964], [9.342, 7.684, 12.913], [4.236, 2.434, 18.206], [2.435, 1.037, 23.353], [7.702, 4.129, 19.884], [0.685, 7.427, 23.775], [0.89, 0.996, 19.595], [0.277, 6.226, 12.898], [0.681, 2.414, 17.835], [8.843, 3.064, 14.111], [8.679, 9.469, 15.397], [6.32, 9.057, 17.933], [8.88, 7.006, 19.052], [5.938, 4.67, 14.155], [10.481, 4.116, 12.553], [2.278, 9.993, 16.205], [1.425, 5.966, 14.681], [9.132, 5.388, 14.382], [2.518, 0.773, 14.606], [2.093, 2.187, 12.626], [7.55, 3.823, 16.122], [9.113, 9.662, 13.392], [1.37, 3.551, 11.023], [2.559, 3.7, 18.119], [4.238, 3.071, 13.902], [7.371, 6.356, 13.647], [2.738, 8.18, 15.402], [4.142, 1.016, 19.672]]}, "structure_after_r2SCAN": {"cell_angstrom": [10.5, 10.5, 29.0], "elements": "O Si Si O Si Si O O O O O O O O Si Si O Si O O Si O Si O O O O O O O O O Si Si Si Si O Si O O O O O O O O O Si Si Si O O Si O Si Si Si O O Si O Si O O O O O O O O Si O O O O Hf O Hf Hf O O Hf O O Hf O O O O O O O O O Hf O O O O Hf Hf O Hf Hf Hf O O Hf O Hf O O Hf Hf Hf O Hf O Hf Hf O Hf O O O O O O O O O O O O Hf O O Hf O O Hf Hf O O O In Th Th O O O O O In O O O O O In Th O Th In O O", "tags": "0011110101001001111010101000011110000011100111111000010001011110000010012121122121112112222211121212122112222122222112121111111221211112222112121111111111111111111111", "positions_angstrom": [[3.792, 8.636, 7.612], [7.759, 6.128, 5.879], [9.681, 1.126, 9.374], [6.584, 7.05, 11.694], [10.424, 8.775, 8.84], [1.594, 10.242, 10.69], [2.529, 9.743, 5.682], [3.972, 5.39, 9.803], [0.84, 8.974, 7.486], [9.662, 7.354, 8.941], [9.82, 1.981, 8.014], [0.315, 0.647, 5.994], [0.988, 8.898, 10.053], [5.934, 2.507, 5.588], [5.158, 8.145, 8.353], [6.149, 0.41, 11.901], [7.672, 3.922, 11.939], [3.164, 1.321, 8.97], [4.409, 2.824, 15.79], [5.305, 6.587, 7.97], [1.345, 0.92, 13.208], [7.894, 6.068, 7.49], [3.248, 5.865, 11.204], [7.062, 10.428, 5.542], [9.369, 10.056, 9.025], [6.581, 5.103, 5.43], [7.075, 1.338, 7.74], [5.059, 8.904, 5.305], [7.426, 7.683, 5.47], [5.146, 8.402, 9.902], [1.622, 6.047, 10.977], [5.505, 9.433, 12.204], [7.914, 3.561, 10.401], [0.003, 4.905, 6.017], [1.467, 10.311, 6.767], [2.9, 5.617, 5.812], [6.392, 8.9, 7.61], [5.436, 4.038, 5.896], [3.211, 4.496, 12.069], [3.948, 7.178, 11.837], [8.904, 2.205, 10.321], [0.161, 3.307, 5.864], [8.515, 2.015, 5.691], [6.568, 3.098, 9.592], [1.542, 10.07, 12.279], [2.78, 2.78, 9.471], [6.28, 0.608, 10.261], [9.119, 10.387, 16.139], [6.099, 1.62, 9.012], [7.073, 1.446, 6.122], [10.377, 5.223, 7.616], [4.625, 1.343, 8.32], [3.629, 8.592, 5.976], [8.766, 4.805, 9.651], [6.535, 8.962, 5.971], [9.963, 1.967, 6.394], [4.356, 5.309, 8.235], [9.53, 7.131, 16.31], [9.2, 5.596, 5.296], [2.416, 6.575, 15.454], [3.044, 0.193, 10.156], [5.328, 8.0, 11.462], [0.583, 1.01, 10.238], [1.372, 5.433, 5.344], [4.016, 4.548, 5.224], [2.956, 5.472, 7.437], [5.168, 4.098, 7.511], [2.117, 0.875, 7.841], [8.384, 1.354, 16.054], [3.246, 7.139, 5.404], [9.157, 5.873, 8.469], [7.642, 0.523, 12.554], [4.002, 7.366, 23.368], [9.551, 4.336, 17.431], [0.504, 10.181, 23.323], [5.672, 10.066, 19.094], [4.028, 8.991, 19.717], [0.504, 3.561, 21.833], [4.004, 8.812, 21.846], [2.603, 0.953, 17.297], [5.756, 4.976, 21.351], [2.275, 5.018, 19.208], [1.821, 8.912, 17.684], [6.056, 1.346, 17.981], [4.003, 3.56, 21.835], [9.065, 9.465, 17.539], [0.196, 0.261, 16.078], [5.756, 10.226, 21.361], [0.503, 4.926, 23.308], [7.501, 10.18, 23.322], [7.506, 4.927, 23.308], [2.254, 4.974, 21.352], [5.588, 3.862, 17.69], [10.219, 0.945, 13.404], [2.384, 10.211, 19.183], [7.501, 2.122, 23.364], [6.328, 6.166, 17.647], [7.501, 7.367, 23.366], [7.523, 9.508, 19.784], [5.752, 6.222, 22.938], [7.493, 7.644, 16.939], [4.001, 2.12, 23.366], [0.504, 8.814, 21.848], [10.233, 5.354, 15.716], [7.44, 2.694, 17.539], [2.254, 2.446, 21.55], [9.254, 7.7, 21.556], [7.503, 8.813, 21.847], [9.252, 10.226, 21.366], [5.519, 5.178, 19.238], [5.752, 7.699, 21.555], [2.253, 10.227, 21.363], [9.253, 6.221, 22.938], [9.252, 0.979, 22.947], [2.253, 6.222, 22.938], [0.302, 8.956, 19.708], [9.338, 5.137, 19.281], [0.503, 2.122, 23.362], [9.333, -0.066, 19.369], [5.753, 0.975, 22.945], [1.439, 6.266, 16.789], [0.197, 7.722, 17.976], [0.651, 6.274, 19.257], [4.042, 3.691, 19.696], [0.469, 3.774, 19.68], [8.899, 1.719, 18.557], [-0.035, 3.321, 15.246], [9.252, 2.447, 21.552], [4.007, 10.178, 23.32], [5.237, 1.56, 12.546], [4.004, 4.926, 23.308], [3.849, 6.174, 19.05], [6.768, 6.672, 15.235], [3.758, 5.694, 15.568], [5.664, 5.016, 15.89], [9.254, 4.974, 21.35], [5.751, 2.447, 21.552], [7.502, 3.562, 21.833], [2.254, 7.7, 21.556], [9.406, 7.761, 12.43], [4.084, 2.377, 17.863], [2.253, 0.977, 22.946], [7.533, 4.044, 19.487], [0.503, 7.367, 23.367], [0.712, 0.906, 19.214], [0.157, 6.205, 12.621], [0.517, 2.33, 17.478], [8.743, 2.882, 13.926], [8.462, 9.365, 15.086], [6.171, 9.006, 17.492], [8.707, 6.935, 18.64], [5.67, 4.533, 13.862], [10.36, 4.105, 12.281], [2.18, 9.916, 15.88], [1.31, 5.891, 14.369], [9.017, 5.323, 14.088], [2.392, 0.877, 14.424], [1.914, 2.195, 12.386], [7.386, 3.706, 15.756], [9.005, 9.589, 13.117], [1.235, 3.609, 10.775], [2.377, 3.625, 17.724], [3.993, 2.966, 13.69], [7.161, 5.931, 13.254], [2.593, 8.109, 15.045], [3.999, 0.95, 19.328]]}, "run_times": ["melt and quench of 2 cells with the learned potential PET-MAD, 64 runs (166 atoms): 2,127 to 7,478 s each on 4 vCPUs (AMD EPYC, Intel Xeon).", "r²SCAN relaxation, 128 runs (166 atoms): 109 to 1,569 s each on 16 vCPUs (AMD EPYC, Intel Xeon).", "HSE06 single point, 4 runs (166 atoms): 486 to 1,029 s each on 16 vCPUs (AMD EPYC, Intel Xeon)."]}